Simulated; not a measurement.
{"formula": "CaScGa", "space_group": "P4/nmm", "property": "relaxed structure and formation energy", "method": {"name": "r²SCAN", "program": "dft", "known_error": "On alloys and other crystals with few anions or none in our tests, it missed measured formation enthalpies by 0.05 eV per atom and volumes by 1.5% on average. Its competing phases and elements may have used any of our builds. Put on one zero, their energies agreed within 0.13 meV per atom in nine of ten, but about one magnetic run in fifty ended in another state."}, "notes": ["A learned potential took the relaxation's first steps, and DFT finished it. No distortion of lower symmetry was looked for, except any that an order of spins or orbitals brings, so the crystal may be unstable against one.", "The hull is built from a list of measured and predicted phases of these elements, in the same method. Most of those were relaxed by a learned potential and then loosely by DFT, which in a few left the potential's cell as it was.", "In our tests the cohesive energies of 22 transition metals missed by 0.4 eV per atom on average, and a compound carries its elements' errors in proportion.", "The formation energy is relative to fcc Ca, hcp Sc (ferromagnetic in r²SCAN, unlike the real metal; the moments lower that metal by about 40 meV per Sc atom) and α-Ga.", "Our list of phases has no other structure of this formula, so none was compared."], "caution": "Some of these results are doubtful; see the notes after them.", "values": {"formation_energy_eV_per_atom": -0.457, "energy_above_hull_meV_per_atom": 43, "cohesive_energy_eV_per_atom": 3.44, "band_gap_eV": 0.0, "states_at_fermi_level_per_eV_per_atom": 0.14, "unenhanced_sommerfeld_coefficient_mJ_per_K2_per_mol_of_atoms": 0.32, "density_g_per_cm3": 3.26, "volume_Å3_per_atom": 26.3, "magnetic_order": "none", "dimensions_of_bonding": 3, "is_polar": false, "nearest_neighbours_Å": {"Sc–Ga": 2.78, "Ca–Ga": 3.0}, "neighbours": {"Ca": "5 Ga (1 at 3.00 and 4 at 3.55 Å), 4 Sc at 3.46 Å and 4 Ca at 3.88 Å", "Sc": "4 Ga at 2.78 Å, 4 Sc at 3.38 Å and 4 Ca at 3.46 Å [distorted cuboctahedron]", "Ga": "4 Sc at 2.78 Å and 5 Ca (1 at 3.00 and 4 at 3.55 Å)"}, "lowest_mixture_of_other_formulas": [{"formula": "Sc3Ga2", "space_group": "I4/mcm", "share_of_atoms": 0.556, "formation_energy_eV_per_atom": -0.643, "structure_is_from": "the Materials Project"}, {"formula": "Ca28Ga11", "space_group": "Imm2", "share_of_atoms": 0.394, "formation_energy_eV_per_atom": -0.362, "structure_is_from": "the Materials Project"}, {"formula": "Ca", "share_of_atoms": 0.051}], "energy_above_that_mixture_meV_per_atom": 43}, "structure": {"origin_choice": 2, "cell": {"a": 4.774, "c": 6.924}, "sites": [["Ca", "2c", 0.25, 0.25, 0.3619], ["Sc", "2a", 0.75, 0.25, 0], ["Ga", "2c", 0.25, 0.25, 0.7952]], "relaxed_in": "r²SCAN", "before_relaxation": {"source": "a calculated one from the Alexandria database", "space_group": "P4/nmm", "origin_choice": 2, "cell": {"a": 4.678, "c": 7.215}, "sites": [["Ca", "2c", 0.25, 0.25, 0.3581], ["Sc", "2a", 0.75, 0.25, 0], ["Ga", "2c", 0.25, 0.25, 0.783]]}}, "notes_on_the_results": {"notes": ["The states at the Fermi level are averaged over about 0.1 eV. Its bands overlap so little that this average may be what gives it most of them, so they and the Sommerfeld coefficient are only rough.", "No lower state came from starting with parallel spins.", "It has no gap, as the valence and conduction bands overlap, by at least 0.06 eV.", "Its bands, in r²SCAN, touch or overlap only slightly, and that functional can close a real gap."]}, "run_times": {"relaxation_and_ground_state": ["The learned potential PET-MAD, first guess at the structure, which DFT may not use (6 atoms): 10 s on 4 vCPUs (AMD EPYC).", "r²SCAN single point, 6 runs (6 atoms): from 7 s (256 k-points) to 16 s (192 k-points, spin-polarised, light settings) on 4 vCPUs (Intel Xeon), summing to 75 s.", "r²SCAN relaxation (6 atoms, 108 k-points, 5 steps): 12 s on 4 vCPUs (Intel Xeon).", "r²SCAN single point with band energies, 2 runs (6 atoms, 256 k-points): 11 s (bands at 149 k-points) and 12 s (bands at 10 k-points) on 4 vCPUs (Intel Xeon).", "r²SCAN single point with band energies (6 atoms, 256 k-points, bands at 443 k-points): 10 s on 16 vCPUs (Intel Xeon).", "Together these used 11 vCPU-minutes."]}}